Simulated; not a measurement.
{"property": "core-level binding energies and their shifts (XPS)", "surface": "bare W(110)", "species": "InCl3 (indium trichloride), after a reaction on the surface. It is split into In (bonded to the surface's W) and 3 × Cl (bonded to the surface's W). Within the adsorbate 3 In–Cl bonds opened.", "structure_from": "r²SCAN+rVV10 in our DFT code relaxed it, after a search with a learned potential. That search was for the whole adsorbate and met this product on the way, so other products may lie lower, and the barrier to it wasn't calculated. In that functional it lies at -6.03 eV from the clean slab and the free adsorbate.", "series": ["Core levels of the products of the adsorption of the compounds MCl3 on bare W(110), changing the central atom M", "Core levels of the products of the adsorption of InCl3 on the close-packed faces of bare metals, changing the metal", "Core levels of the products of the adsorption of InCl3 on the metals, nitrides and oxides that meet in selective deposition, changing the surface"], "slab": "The slab was cut from the bulk crystal, with 4 atomic layers. The lowest 2 are held at the bulk's places. Here its cell has 64 W, In and 3 Cl in all, on 1.13 nm², which makes 0.88 of the added species per nm².", "definition": "A binding energy is the energy that takes one electron out of that atom's core shell, with the other electrons relaxed and the nuclei held, as in the main line of an X-ray photoelectron spectrum (XPS). It counts from the Fermi level. For a shift from a gas, the clean face's work function is added. A shift is this line less the other, so that a positive one is a higher binding energy. Its initial-state part is the change in the depth of the shell's Kohn–Sham level without a hole, and its final-state part is the rest, which is negative where the hole is better screened. Satellites, multiplets and vibrations are left out.", "method": "Plane-wave PAW DFT in VASP 6.6.1, in r²SCAN, RPBE and PBEsol, all on that one structure, with a cutoff of 450 eV, real-space projectors, Gaussian smearing of 0.15 eV, a Γ-centred 3×3 mesh, and the Coulomb kernel cut off across the vacuum. The PAW files are W_sv_GW, In_d and Cl_GW. Each energy is the difference of two self-consistent total energies, with and without the hole (ΔSCF). The hole is spherical and has no spin, and the rest of the core is frozen. The runs have no spin. The electron goes to the Fermi level. Our own classical correction, for a charge and its mirror image with the calculated dipole, takes out the repulsion of the hole's periodic images. Charges are Bader's, from critic2, and count the hole's own. They're only a rough guide to a shift, since a hole makes its atom's basin swell, and the border between two atoms of one element moves easily. So a species' gain of Bader electrons overstates what the hole draws from the slab, most of all where its atom is bonded to the surface. A bond here is a distance within about 0.4 Å of the sum of two covalent radii.", "scale": "The calculation gives only differences, so each functional is made to match one measured line of each element, which no shift depends on: In 3d5/2 at 443.9 eV from the Fermi level in indium (as given by the X-Ray Data Booklet); Cl 2p3/2 at 207.39 eV in HCl gas (as given by Beach, 1985); W 4f7/2 at 31.4 eV from the Fermi level in tungsten (as given by the X-Ray Data Booklet).", "known_errors": "Our lab check was on faces of metals, clean and with atoms or small molecules. r²SCAN missed 19 measured shifts of the substrate's own top atoms by 0.07 eV on average, or 20% of their mean size (RPBE by 0.06 eV and PBEsol by 0.06 eV), and by 0.1 at most, and had the right sign in 15 of the 15 of 0.2 eV or more. It missed 34 binding energies by 0.20 eV on average, or 0.05% (RPBE by 0.26 eV and PBEsol by 0.27 eV), and by 0.7 at most. In a change of those from one species or surface to another it missed by 0.29 eV, or 23% of the changes' mean size. That met our own marks. It had no case like this one, with such a species on this sort of substrate, so these values' errors may be larger. The scale of In is set in a metallic crystal, and carries over to other materials less well. On such scales r²SCAN's binding energies of gases were off from measurements by -0.1 to +0.1 eV for Sn, -1.2 to -0.3 eV for Ti, -1.1 to -0.3 eV for Cr, +0.3 to +0.4 eV for Fe and +0.2 to +0.9 eV for Co (at most 0.3%), and no other element was tested. A distance between such a line and another element's has that error too, and shifts between like compounds should be surer. On the molecules by which we chose the PAW files, r²SCAN's shifts differed on average from those of all-electron PySCF, whose whole core relaxes, by 0.04 eV for In (2%; 3 molecules; 0.08 eV in the final-state part alone), 0.09 eV for Cl (3%; 7 molecules; 0.03 eV in the final-state part alone) and 0.07 eV for W (1%; 4 molecules; 0.03 eV in the final-state part alone). In tests on Al, Cu or Ru, a line moved by 0.02 eV on average and 0.07 at most with the holes twice as far apart, at the same coverage (6 holes, in PBEsol); by 0.01 eV on average and 0.02 at most with a finer k-mesh (6 holes, in PBEsol); by 0.04 eV on average and 0.14 at most with a cutoff of 600 eV and exact projectors (6 holes, in r²SCAN). At the top of a tall species the holes' distance moved one by 0.11 eV. No thicker slab of a metal was tested. No shift of a surface species from a free molecule was checked against measurements, and such a one also has the error of the face's vacuum level. The lines are for this coverage, and include the field of the species in the other cells. In three PBEsol tests outside metals, a quarter of the coverage moved a line by 0.14 to 0.37 eV, or 14 to 27% of the species' change to the vacuum level. A line also depends on its structure: bonds 0.02 Å shorter moved one molecule's Hf 4f by 0.22 eV.", "substrate": {"about": "Its own lines are of a hole in a supercell of 64 atoms of the bulk crystal, at the slab's calculated lattice. The scales' crystals have lattices of their own, so even a pure metal's line can differ a little from the one that sets its scale.", "binding_energy_eV": {"W 4f7/2": {"r²SCAN": 31.39, "RPBE": 31.39, "PBEsol": 31.39}}, "clean_face's_work_function_eV": {"r²SCAN": 4.92, "RPBE": 4.68, "PBEsol": 4.92}, "work_function_with_the_species_in_r²SCAN_eV": 4.44}, "lines": [{"line": "In 3d5/2", "atom": "In1", "which_is": "In, bonded to 4 W of the surface", "atoms_like_it_with_itself": 1, "bond_lengths_ang": {"surface W": [2.8, 2.81, 3.05, 3.21]}, "height_over_the_clean_face's_outermost_heavy_atom_ang": 2.3, "binding_energy_eV": {"r²SCAN": 443.12, "RPBE": 443.23, "PBEsol": 443.27}, "shifts": [{"from": "free InCl3's In bonded to 3 Cl", "eV": {"r²SCAN": -5.26, "RPBE": -5.14, "PBEsol": -4.97}, "initial-state_part_in_r²SCAN_eV": -1.58, "final-state_part_in_r²SCAN_eV": -3.68}], "in_r²SCAN": {"bader_charge_without_and_with_the_hole_e": [0.11, 0.03], "species'_gain_of_bader_electrons_with_the_hole": 1.06, "correction_for_the_hole's_images_already_included_eV": 0.0}}, {"line": "Cl 2p3/2", "atom": "Cl2", "which_is": "Cl, bonded to 3 W of the surface", "atoms_like_it_with_itself": 3, "bond_lengths_ang": {"surface W": [2.47, 2.54, 2.64]}, "height_over_the_clean_face's_outermost_heavy_atom_ang": 1.9, "binding_energy_eV": {"r²SCAN": 199.59, "RPBE": 199.63, "PBEsol": 199.66}, "shifts": [{"from": "free InCl3's Cl bonded to In", "eV": {"r²SCAN": -1.42, "RPBE": -1.52, "PBEsol": -1.38}, "initial-state_part_in_r²SCAN_eV": 1.53, "final-state_part_in_r²SCAN_eV": -2.95}], "in_r²SCAN": {"bader_charge_without_and_with_the_hole_e": [-0.63, -0.12], "species'_gain_of_bader_electrons_with_the_hole": 0.54, "range_of_the_like_atoms'_initial-state_shifts_from_this_one_eV": [-0.03, 0.09], "correction_for_the_hole's_images_already_included_eV": 0.0}}, {"line": "W 4f7/2", "atom": "W3", "which_is": "surface W bonded to 10 W, and to Cl and In of the species", "atoms_like_it_with_itself": 1, "bond_lengths_ang": {"W": "2.68 to 3.21", "species Cl": [2.5], "species In": [3.21]}, "height_over_the_clean_face's_outermost_heavy_atom_ang": 0.1, "binding_energy_eV": {"r²SCAN": 31.32, "RPBE": 31.32, "PBEsol": 31.33}, "shifts": [{"from": "the substrate's own line", "eV": {"r²SCAN": -0.07, "RPBE": -0.07, "PBEsol": -0.06}, "initial-state_part_in_r²SCAN_eV": 0.1, "final-state_part_in_r²SCAN_eV": -0.17}], "in_r²SCAN": {"bader_charge_without_and_with_the_hole_e": [0.17, -0.41], "correction_for_the_hole's_images_already_included_eV": 0.0}}, {"line": "W 4f7/2", "atom": "W4", "which_is": "surface W bonded to 10 W, and to 2 Cl of the species", "atoms_like_it_with_itself": 1, "bond_lengths_ang": {"W": "2.72 to 3.19", "species Cl": [2.59, 2.64]}, "height_over_the_clean_face's_outermost_heavy_atom_ang": 0.1, "binding_energy_eV": {"r²SCAN": 31.38, "RPBE": 31.37, "PBEsol": 31.38}, "shifts": [{"from": "the substrate's own line", "eV": {"r²SCAN": -0.01, "RPBE": -0.02, "PBEsol": -0.01}, "initial-state_part_in_r²SCAN_eV": 0.22, "final-state_part_in_r²SCAN_eV": -0.23}], "in_r²SCAN": {"bader_charge_without_and_with_the_hole_e": [0.23, -0.31], "correction_for_the_hole's_images_already_included_eV": 0.0}}, {"line": "W 4f7/2", "atom": "W5", "which_is": "surface W bonded to 10 W, and to Cl of the species", "atoms_like_it_with_itself": 6, "bond_lengths_ang": {"W": "2.66 to 3.21", "species Cl": [2.59]}, "height_over_the_clean_face's_outermost_heavy_atom_ang": 0.0, "binding_energy_eV": {"r²SCAN": 31.21, "RPBE": 31.21, "PBEsol": 31.23}, "shifts": [{"from": "the substrate's own line", "eV": {"r²SCAN": -0.19, "RPBE": -0.18, "PBEsol": -0.16}, "initial-state_part_in_r²SCAN_eV": 0.01, "final-state_part_in_r²SCAN_eV": -0.2}], "in_r²SCAN": {"bader_charge_without_and_with_the_hole_e": [0.11, -0.45], "range_of_the_like_atoms'_initial-state_shifts_from_this_one_eV": [-0.05, 0.05], "correction_for_the_hole's_images_already_included_eV": 0.0}}, {"line": "W 4f7/2", "atom": "W6", "which_is": "surface W bonded to 10 W, and to In of the species", "atoms_like_it_with_itself": 3, "bond_lengths_ang": {"W": "2.65 to 3.25", "species In": [2.8]}, "height_over_the_clean_face's_outermost_heavy_atom_ang": 0.0, "binding_energy_eV": {"r²SCAN": 31.0, "RPBE": 31.02, "PBEsol": 31.04}, "shifts": [{"from": "the substrate's own line", "eV": {"r²SCAN": -0.39, "RPBE": -0.37, "PBEsol": -0.35}, "initial-state_part_in_r²SCAN_eV": -0.27, "final-state_part_in_r²SCAN_eV": -0.12}], "in_r²SCAN": {"bader_charge_without_and_with_the_hole_e": [-0.07, -0.68], "range_of_the_like_atoms'_initial-state_shifts_from_this_one_eV": [0.0, 0.16], "correction_for_the_hole's_images_already_included_eV": 0.0}}], "agreement_of_the_functionals": {"shifts_whose_sign_they_agree_on": 4, "shifts_whose_sign_they_disagree_on": 0, "other_shifts_within_0.1_eV_of_zero_in_one_or_more": 2, "their_mean_span": "0.08 eV, or 7% of the shifts' mean size"}, "clean_face's_top_atoms'_binding_energies_in_r²SCAN_eV": ["W bonded to 10 W, 0.0 Å deep: 31.16", "W bonded to 14 W, 2.2 Å deep: 31.40"], "structure": {"about": "In Å, with z along the outward normal. The atoms with lines are numbered, and the rest of the species and the slab's nearest atoms follow.", "cell_ang": [[10.951, 0.0, 0.0], [-3.65, 10.325, 0.0], [0.0, 0.0, 19.0]], "atoms": ["In1 0.00 0.00 0.00", "Cl2 -2.49 5.79 -0.33", "W3 -1.87 1.38 -2.21", "W4 -2.85 3.98 -2.21", "W5 -3.81 -1.18 -2.27", "W6 -1.06 -1.21 -2.29", "Cl -4.14 -2.88 -0.35", "Cl -3.27 2.26 -0.33", "W -3.84 6.58 -2.25", "W -2.82 -3.80 -2.24", "W -1.00 6.56 -2.25", "W -4.71 1.39 -2.25", "W -5.65 -3.76 -2.24", "W -1.95 -2.47 -4.44", "W -4.69 -2.47 -4.43", "W 0.81 1.45 -2.27", "W -0.13 0.11 -4.45", "W -2.87 0.12 -4.44", "W -1.05 2.70 -4.43", "W -3.76 2.68 -4.42", "W -1.95 5.28 -4.43", "W -6.56 -1.15 -2.29", "W 1.70 -1.15 -2.26", "W -0.07 3.98 -2.29", "W -5.67 4.01 -2.28", "W -5.60 0.11 -4.45", "W 0.79 -2.48 -4.44", "W -4.68 5.27 -4.43"]}, "run_times": ["the ground state of a slab in VASP, in PBEsol and then RPBE and then r²SCAN (68 atoms): 6,668 s on 16 vCPUs (AMD EPYC).", "a core hole of a slab in VASP, in PBEsol and then RPBE and then r²SCAN, 6 runs (68 atoms): 3,705 to 8,832 s each on 16 vCPUs (AMD EPYC, Intel Xeon)."]}